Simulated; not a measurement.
{"material": "amorphous Sb₁₉Ge₁₆Se₄₃Te₂₂", "nominal_atomic_percent": {"Ge": 16.0, "Sb": 19.0, "Se": 43.0, "Te": 22.0}, "how_its_cells_were_made": "A learned potential (a NEP) cooled 6 melts of about 100 atoms (starting temperature 1200 K) at 0.7 K/ps, under 0.3 GPa, and another, PET-MAD, annealed them. VASP, in r²SCAN+rVV10 without spin, then relaxed each glass's atoms and volume at 0 K. The melts were cooled under a load, which was chosen to bring six trial glasses near their measured densities. So fast a quench leaves more disorder than a real glass has, and the composition may really crystallise or unmix.", "cells": 6, "density": {"method": "The volume that VASP's r²SCAN+rVV10 gave after the learned potential's quench.", "known_error": "It was about 4% under the measured density in 32 chalcogenide glasses and films.", "g_per_cm3": 5.0}, "thermal_conductivity": {"method": "Calculated by the harmonic theory of Allen and Feldman, in r²SCAN+rVV10 without spin, by our plane-wave PAW DFT code. That relaxed each cell's atoms again at its volume, to 0.003 eV/Å, and found its force constants by perturbation theory, at 300 eV and Γ. They were interpolated to 4×4×4 wavevectors, with the long-ranged forces of the Born charges. Those forces are left out in cell 3, and the levels there are smeared by 0.05 eV. A mode's diffusivity sums its couplings to the others by the heat flux, and we gave that sum's delta function a Gaussian's standard deviation of 0.33 to 0.35 meV, which is four spacings of the lower half of the modes. The modes have Bose–Einstein statistics, and the structure is frozen at every temperature. Anharmonicity, the long free paths of sound waves, any electrons' heat and a film's interfaces are left out.", "known_error": "It usually reads low, and it failed its check on changes. For about 35 chalcogenide glasses and films at room temperature, it gave a median of about 0.75 of the measured value, and 0.6 to 1.15 for eight in ten. Most bulk selenides read about 0.7, as did Ge₂Sb₂Te₅, the best-measured film, while one laboratory's films and two Te-rich glasses mostly read high. It followed the changes among bulk Ge–Ga–Se glasses, but among like tellurides it did worse than assuming none. Other temperatures are unchecked, and many such glasses soften or crystallise below 600 K.", "numerical_tests": "In tests on about ten chalcogenide cells, another k-point moved the value at 300 K by up to 4%, and the recommended 500 eV by about 1% at most. Leaving out the Born charges' forces lowered it by 2 to 6%. VASP's force constants, with our own sum, gave 7% more in one cell. Twice the atoms moved GeSe₂'s by −1 ± 3%.", "cautions": ["Some of these results are doubtful; see the notes after them."], "at_300_k_w_per_m_k": 0.139, "its_standard_error_over_the_cells": 0.005, "by_cell_at_300_k_w_per_m_k": {"1": 0.133, "2": 0.124, "3": 0.134, "4": 0.14, "5": 0.157, "6": 0.144}, "thermal_diffusivity_at_300_k_mm2_per_s": 0.112, "by_temperature_w_per_m_k": {"100 K": 0.128, "150 K": 0.134, "200 K": 0.137, "250 K": 0.138, "300 K": 0.139, "400 K": 0.139, "500 K": 0.14, "600 K": 0.14}, "notes_on_the_results": {"cautions": ["In cells 3 and 5, some interpolated modes away from Γ are imaginary, and are left out.", "Cell 3: Its response to a field was very uneven, or off by over 10% by the program's estimate, so it was run again without the field."]}}, "minimum_thermal_conductivity": {"method": "Cahill and Pohl's formula, for comparison, with the speeds of sound from Voigt's averages of VASP's r²SCAN+rVV10 elastic constants. For those a learned potential proposed how the ions follow a strain.", "known_error": "It reads high. For about 35 chalcogenides, the value at 300 K was a median 1.3 times the measured one, and 1.1 to 2.1 for eight in ten. Such cells' Young's moduli average about 14% under the measured ones, so the speeds are probably a little low.", "longitudinal_and_transverse_speeds_km_per_s": [2.17, 1.16], "at_300_k_w_per_m_k": 0.24, "at_high_temperature_w_per_m_k": 0.25}, "thermodynamics": {"method": "Our harmonic sums over the same r²SCAN+rVV10 modes of our DFT code, at constant volume.", "known_error": "They weren't checked against measurements. They leave out anharmonicity, expansion, the glass transition and the configurational entropy.", "heat_capacity_j_per_g_k": {"100 K": 0.193, "150 K": 0.222, "200 K": 0.236, "250 K": 0.243, "300 K": 0.247, "400 K": 0.252, "500 K": 0.254, "600 K": 0.255}, "vibrational_entropy_at_300_k_j_per_k_and_mole_of_atoms": 44.4, "zero_point_energy_mev_per_atom": 23.2}, "vibrations": {"method": "Our sums over the same harmonic r²SCAN+rVV10 modes and Allen–Feldman diffusivities of our DFT code, with the cells pooled. A participation ratio is 1 where all atoms share a mode's energy equally.", "known_error": "They weren't checked against measurements. In four cells of various glasses, VASP's wavenumbers agreed within about 5 cm⁻¹ (root mean square). So small a cell describes the lowest band poorly, and overstates a localised mode's participation ratio.", "columns": ["per cent of the modes", "their mean diffusivity in mm²/s", "per cent of the conductivity at 300 K", "their mean participation ratio at Γ", "per cent of the infrared intensity at Γ, by the Born charges of cells 1, 2, 4, 5 and 6"], "by_wavenumber_per_cm": {"0 to 20": [3.0, 0.493, 13.8, 0.35, 0.4], "20 to 40": [10.1, 0.27, 25.2, 0.45, 2.0], "40 to 60": [12.7, 0.186, 22.0, 0.46, 3.2], "60 to 80": [12.6, 0.136, 15.9, 0.44, 5.6], "80 to 100": [10.9, 0.097, 9.7, 0.38, 7.0], "100 to 120": [7.2, 0.064, 4.2, 0.28, 6.6], "120 to 140": [4.6, 0.035, 1.5, 0.15, 8.1], "140 to 160": [5.7, 0.032, 1.6, 0.14, 10.0], "160 to 180": [6.4, 0.034, 1.9, 0.15, 10.1], "180 to 200": [6.6, 0.031, 1.8, 0.13, 11.9], "200 to 220": [5.5, 0.022, 1.0, 0.11, 6.1], "220 to 240": [3.4, 0.014, 0.4, 0.07, 6.1], "240 to 260": [2.9, 0.013, 0.3, 0.07, 5.7], "260 to 280": [4.1, 0.015, 0.5, 0.07, 9.5], "280 to 300": [3.4, 0.011, 0.3, 0.06, 6.3], "300 to 320": [0.9, 0.006, 0.0, 0.05, 1.4]}}, "dielectric_response": {"method": "Perturbation theory in r²SCAN+rVV10 by our DFT code, on one shifted k-point, with the ions' part from the harmonic modes at Γ. One soft mode can dominate that part in a cell, so these are medians over cells 1, 2, 4, 5 and 6.", "known_error": "These weren't checked against measurements, and defect levels in a quenched cell's gap can inflate them. In 99 chalcogenide cells the electronic constant was a median 6% above that of a method in VASP, and the static one 9%. In cells 4, 5 and 6, the program warned that the k-points may be too few for this response.", "electronic_dielectric_constant": 10.3, "static_dielectric_constant": 19.3, "mean_born_charges_e": {"Ge": 2.37, "Sb": 3.03, "Se": -1.82, "Te": -0.87}}, "run_times": ["r²SCAN+rVV10 relaxation, perturbation theory with a field and Allen–Feldman sums in our DFT code, 6 runs (98 to 102 atoms): 1,112 to 3,794 s each on 16 vCPUs (AMD EPYC).", "r²SCAN+rVV10 relaxation, perturbation theory and Allen–Feldman sums in our DFT code (98 atoms): 1,092 s on 16 vCPUs (AMD EPYC)."]}